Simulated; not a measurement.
{"formula": "Y2NiAu", "space_group": "Amm2", "property": "Mössbauer parameters", "of": {"nucleus": "197Au"}, "method": {"name": "r²SCAN", "program": "dft", "known_error": "Those of linear gold(I) were 11 to 38% too small, and those of square-planar gold(III) up to 1.9 mm/s off, most of all where the measured one is near zero."}, "notes": ["Spin–orbit coupling is left out, which can move the gradients at and beside Au. In our tests it moved some heavy elements' by next to nothing, and Bi's in Bi₂Se₃ by over half.", "The line was fitted to shifts from −1.47 to +2.45 mm/s, so one outside that range may be further off."], "structure": {"cell": {"a": 4.461, "b": 3.803, "c": 10.409}, "sites": [["Y", "2a", 0, 0, 0], ["Y", "2b", 0.5, 0, 0.2798], ["Ni", "2a", 0, 0, 0.7205], ["Au", "2b", 0.5, 0, 0.5641]], "relaxed_in": "r²SCAN", "starting_structure": "a calculated one from the Alexandria database"}, "values": {"sites": {"Au": {"isomer_shift_mm_per_s": null, "quadrupole_splitting_mm_per_s": -2.66, "Vzz_1e21_V_per_m2": -23.6, "asymmetry": 0.61, "Vzz_axis": "along a"}}}, "ground_state": {"method": "r²SCAN", "program": "dft", "energy_above_hull_meV_per_atom": 26, "magnetic_order": "none"}, "notes_on_the_results": {"notes": ["The parameters are for atoms at rest. Velocities are for the γ ray of 77.3 keV. The splitting has the sign of eQVzz, for the ground level's tabulated quadrupole moment Q of +547 mb (Stone, IAEA, INDC(NDS)-0833, 2021).", "At Au the isomer shift comes out as +7.37 mm/s.", "By Löwdin's projections in the DFT code, Au's d orbitals hold 9.56 electrons, and dxy + dx²−y² − (dxz + dyz)/2 − dz² is 0.00, with z along the axis of Vzz. These counts move charge from anions to cations, so they compare only between sites with like neighbours, and to about 0.03 electron. A positive imbalance makes Vzz more positive, but uneven p orbitals, which aren't counted, often outweigh it.", "The isomer shift is against a source in Pt, from the density at the nucleus by a straight line that is fitted to the measured shifts of 12 sites. It misses those by nearly a fifth of their range, so the shift isn't given as a value."]}, "run_times": {"this_property": ["r²SCAN single point with electric field gradients (4 atoms, 11,520 k-points): 2.2 min on 4 vCPUs (Intel Xeon).", "r²SCAN single point with electric field gradients on a coarser k-mesh as a check (4 atoms, 4,374 k-points): 70 s on 4 vCPUs (Intel Xeon).", "r²SCAN single point (4 atoms, 2,352 k-points): 61 s on 4 vCPUs (AMD EPYC).", "Together these used 17 vCPU-minutes."]}}